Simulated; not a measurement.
{"formula": "Sc4GaSbN", "space_group": "Cmcm", "property": "orbital make-up of the electronic states", "method": {"name": "r²SCAN, with Löwdin's projections of the states", "program": "our DFT code", "known_error": "In our tests on 61 crystals, our DFT code and VASP agreed within 0.05 eV on a centre and 1 point on a share nine times in ten, but another choice of orbitals often changes a share by 10 to 60% of itself, and typically moves a centre by 0.1 eV, or by 0.3 for an early metal's d and 0.7 for a metal's p."}, "notes": ["Our DFT code projects the states on free atoms' orbitals, made orthogonal by Löwdin's method, and our own script averages over energy, so counts and shares are approximate.", "A shell's centre is the mean energy of the middle 80% of its filled states, over all its element's atoms, and its marks are the means around their 10% and 90% points. Its count includes its share of the bonds, so a formally empty shell has one too.", "What a shell has below the lowest energy that is counted, as in the 2s bands of N, O and F, is left out, so its count can be short.", "Energies are from the Fermi level, and states are counted down to −12 eV, or −17 for Ga 4s and Sb 5s. A shell may have gaps between its marks, so its centre is a mean and needn't be a level. Weight in a distant band can pull a mark far out, and the centre too.", "Densities of states are of both spins, and are converged to about 5%, except beside narrow peaks and in dips. Those at the Fermi level are averaged over about 0.1 eV, so beside a steep edge they take in its tail.", "The rest of the states lies in shells that aren't named, such as most elements' outer s, or in no orbital, as between the atoms. Most metals' empty p shells aren't projected on, so their neighbours' counts and shares take in part of that weight.", "The d shell of Sc is wide enough to take in part of the neighbours' states, so its weight in the filled states and at the Fermi level can be too high.", "These states are calculated without spin–orbit coupling, which would split Sb 5p."], "caution": "The crystal's structure or ground state is in some doubt; see the notes after the results.", "structure": {"cell": {"a": 6.09, "b": 14.66, "c": 6.098}, "sites": [["Sc", "4c", 0, 0.0871, 0.25], ["Sc", "4c", 0, 0.4046, 0.25], ["Sc", "8d", 0.25, 0.25, 0], ["Ga", "4c", 0, 0.8884, 0.25], ["Sb", "4c", 0, 0.6041, 0.25], ["N", "4c", 0, 0.2463, 0.25]], "relaxed_in": "r²SCAN", "starting_structure": "a calculated one from the Alexandria database"}, "values": {"filled_shells": {"Sc 3d": {"electrons_per_atom": 1.8, "centre_eV": -2.49, "lower_mark_eV": -5.7, "upper_mark_eV": -0.3}, "Ga 4s": {"electrons_per_atom": 1.3, "centre_eV": -6.45, "lower_mark_eV": -6.9, "upper_mark_eV": -4.2}, "Ga 4p": {"electrons_per_atom": 2.8, "centre_eV": -1.68, "lower_mark_eV": -4.0, "upper_mark_eV": -0.9}, "Sb 5s": {"electrons_per_atom": 1.5, "centre_eV": -10.39, "lower_mark_eV": -10.7, "upper_mark_eV": -8.7}, "Sb 5p": {"electrons_per_atom": 4.0, "centre_eV": -3.5, "lower_mark_eV": -4.9, "upper_mark_eV": -2.4}, "N 2p": {"electrons_per_atom": 4.2, "centre_eV": -4.62, "lower_mark_eV": -5.6, "upper_mark_eV": -3.4}}, "states_at_the_fermi_level_per_eV_per_atom": 0.57, "mean_states_per_eV_per_atom_in_ranges_from_the_fermi_level": {"−1.5 to 0 eV": 0.41, "−0.3 to 0 eV": 0.44, "0 to 0.3 eV": 0.83, "0 to 1.5 eV": 0.95}, "shares_at_the_fermi_level_percent": {"Sc 3d": 87, "Ga 4p": 5, "Sb 5p": 1, "N 2p": 1, "the rest": 6}, "states_at_the_fermi_level_per_eV_per_atom_of_its_element": {"Sc 3d": 0.86, "Ga 4s": 0.013, "Ga 4p": 0.18, "Sb 5s": 0.008, "Sb 5p": 0.056, "N 2p": 0.039}}, "ground_state": {"method": "r²SCAN", "program": "our DFT code", "energy_above_hull_meV_per_atom": 71, "magnetic_order": "ferromagnetic"}, "notes_on_the_results": {"notes": ["Within 1.5 eV of the Fermi level the density of states, per eV and atom and averaged over about 0.1 eV, is highest (1.56) at +1.35 eV. Within 1.5 eV of the Fermi level it is lowest (0.093) at −0.45 eV.", "The remaining notes are on the crystal's structure and ground state.", "DFT often gives a metal weak moments that the real one lacks, so this one's may not be real."]}, "run_times": {"this_property": ["Our DFT code, r²SCAN single point with density of states (14 atoms, 294 k-points, 1,584-point k-mesh for the density of states, spin-polarised): 4.0 min on 16 vCPUs (Intel Xeon)."]}}